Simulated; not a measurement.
{"formula": "Al3TiN4", "space_group": "Pm-3m", "property": "magnetic moments under pressure", "method": {"name": "r²SCAN, from cells of slightly less and more volume with the shape and atoms relaxed, at 0 K", "program": "dft", "known_error": "In our tests of r²SCAN on three strongly magnetic metals, the net moment's fall with pressure was within 12% of the measured one in two of them, but three times too small in YFe₂, and in 29 crystals whose d ln m/d ln V was 1 or more, another meta-GGA found no magnetic order in half, and typically differed by a factor of two in the rest."}, "caution": "The crystal's structure or ground state is in some doubt; see the notes after the results.", "values": {"log_moment_slope_with_log_volume": null, "hydrostatic_bulk_modulus_GPa": 272}, "structure": {"cell": {"a": 4.109}, "sites": [["Al", "3c", 0, 0.5, 0.5], ["Ti", "1a", 0, 0, 0], ["N", "1b", 0.5, 0.5, 0.5], ["N", "3d", 0.5, 0, 0]], "relaxed_in": "r²SCAN", "starting_structure": "an ordered model of a disordered alloy, made by putting other elements into a structure from the Materials Project or the Crystallography Open Database and relaxing it with the learned potential PET-OMat"}, "ground_state": {"method": "r²SCAN", "program": "dft", "energy_above_hull_meV_per_atom": 293, "magnetic_order": "ferromagnetic", "kind_of_order_is_decided_in_this_method": false}, "notes_on_the_results": {"notes": ["With 2% less and more volume (steps of 0.02 in ln V), and the shape and atoms relaxed, in the same magnetic order, the pressure changes by +5.65 and −5.24 GPa, which is a bulk modulus of 272 GPa.", "The moments are too weak for a slope, at 0.028 μB per atom. From the squeezed cell to the stretched one, the integral of the spin density's size is 0.016, 0.028 and 0.032 μB per atom.", "The remaining notes are on the crystal's structure and ground state.", "The magnetic order is undecided, since the lowest states are too close to rank with confidence. DFT often gives a metal weak moments that the real one lacks, so this one's may not be real."]}, "run_times": {"this_property": ["r²SCAN relaxation in a fixed cell, 3 runs (8 atoms, 1,372 k-points, spin-polarised, 1 step): 5 to 6 s each on 16 vCPUs (AMD EPYC), summing to 16 s."]}}